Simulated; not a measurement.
{"material": "amorphous SiO₂/largely crystalline HfO₂ with an oxide layer of 75% U and 25% Be", "family": "dipole layers between amorphous silica and largely crystalline hafnia", "design": {"dopant": "Be", "codopant": "U", "share": 75}, "added_cations_1e14_per_cm2": {"Be": 1.81, "U": 5.44}, "method": "Learned potentials made this structure. NEP89 quenched the two films, and PET-MAD relaxed them, and then, with every mass set to 25 u, melted the middle of the stack at 5000 K, held it at 3200 K for 4.5 ps, cooled it to 1400 K in 9 ps and then to 100 K, and relaxed it. r²SCAN at 500 eV (PAW, Γ point, dipole correction) then relaxed it for up to 12 steps, towards 0.12 eV/Å. Atoms tagged 0 stayed where the potentials put them, and those tagged 2 moved as one body. The undoped stacks' and crystalline oxides' values were calculated beforehand in the DFT code, with the same PAW files. A threshold shift is the vacuum step of a blank, which is the same stack with a layer of HfO₂, less this stack's.", "check_against_measurements": "This method missed its check: for six elements, differences between mean shifts were 0.32 V off, where 0.25 was allowed and predicting no change gives 0.44. That supports a large change's direction, and not its size. The other quantities are unchecked. No measured shift was compared for Be. No measured shift was compared for U.", "limits": "There is no silicon channel, gate metal or fixed charge, and the layer was put at the interface by hand. The potentials have no explicit long-range electrostatics. PET-MAD's energies favour large dipoles more than r²SCAN's do, so it probably exaggerates differences between layers. The slab's free faces can set its gap. The melt's height is fixed by an assumed volume for each oxide, which the added thickness mostly repeats.", "note": "This is one small glass. Its step scatters from glass to glass by 0.6 to 1.2 V, depending on the layer, so only the mean of many is a prediction. A state's shares are as the DFT code divides it among the atoms, and another division would give other shares.", "zero_of_the_shifts": "The blank only adds HfO₂ to HfO₂, which should shift nothing, yet its vacuum step lies 0.26 ± 0.05 V from that of the stack with no layer, for an unknown cause. So the zero of these shifts is unsure by about that much, and those from the blank were mostly more negative than the measured ones. This layer's mean shift is negative from the blank and positive from the stack with no layer, so the calculation doesn't show which way it moves a threshold.", "threshold_shift_of_all_cells_V": {"mean": -0.044, "standard_error": 0.062, "cells": 123, "mean_from_the_stack_with_no_layer": 0.228}, "r2SCAN": {"vacuum_step_hafnia_less_silica_eV": -1.066, "slab_gap_eV": 1.228, "highest_filled_state_shares": {"O": 0.91, "Si": 0.0, "Hf": 0.06, "Be": 0.01, "U": 0.02}, "lowest_empty_state_shares": {"O": 0.08, "Si": 0.0, "Hf": 0.0, "Be": 0.0, "U": 0.92}, "threshold_shift_V": -0.578, "largest_force_left_eV_per_angstrom": 0.078, "dopants": {"Be": {"effective_coordination_number": 3.27, "oxygen_bond_angstrom": 1.617, "share_of_its_oxygens_on_Si": 0.43, "share_of_its_oxygens_on_Hf": 0.29}, "U": {"effective_coordination_number": 4.9, "oxygen_bond_angstrom": 2.039, "share_of_its_oxygens_on_Si": 0.21, "share_of_its_oxygens_on_Hf": 0.54}}, "Si_O_Si_bridges": 41, "oxygens_on_one_Si": 14, "O_O_bonds": 0}, "structure_from_the_learned_potentials": {"cell_angstrom": [10.5, 10.5, 30.0], "elements": "O O O O O O Si Si Si O O O Si O Si Si Si Si O O O O O Si O O O Si O O Si O O O Si O O O Si O O Si O O O O O Si Si O Si O O O O O Si O O Si O Si O Si Si Si O O Si O O O O Hf Hf O Hf Hf O O Hf O O O Hf O O O O O O O Hf O Hf O O O O O Hf Hf O O O Hf Hf Hf O Hf O Hf O O O Hf O Hf O O O O O Hf O O O O O Hf O O Hf O Hf O O O Hf O O Hf Hf O Be O O O O O O O O O U U U Be U O O O O O O O O O O O U U", "tags": "1100110000001101000110000111010110110110110000010000101110000101010101111222211212222121212221212122212221121111211212122121111222121111111122121111111111111111111111111111", "positions_angstrom": [[3.53, 10.34, 16.411], [3.605, 5.515, 10.93], [2.245, 6.961, 6.082], [9.739, 0.756, 5.296], [1.393, 1.426, 11.337], [7.525, 10.364, 9.745], [4.377, 3.445, 6.864], [8.325, 4.834, 6.644], [2.793, 5.748, 7.011], [3.972, 4.904, 6.231], [1.731, 2.239, 8.934], [9.006, 8.667, 5.623], [7.509, 9.82, 12.938], [9.753, 6.472, 12.789], [6.05, 4.673, 8.872], [8.526, 0.754, 10.658], [5.438, 9.182, 6.7], [8.047, 7.608, 6.42], [8.058, 1.578, 7.066], [1.111, 8.493, 13.505], [4.275, 7.979, 10.566], [2.16, 9.079, 7.833], [0.265, 2.458, 6.872], [9.608, 6.411, 8.655], [4.755, 3.789, 8.424], [6.731, 3.843, 10.045], [2.742, 3.623, 12.539], [8.931, 0.118, 19.682], [3.973, 8.956, 6.024], [7.956, 4.684, 12.132], [6.451, 1.424, 6.944], [8.03, 2.119, 11.36], [5.881, 2.921, 12.493], [10.213, 9.863, 7.503], [9.427, 5.31, 11.704], [10.116, 1.298, 19.72], [1.187, 9.284, 5.425], [5.655, 6.134, 9.394], [3.173, 5.217, 12.504], [9.506, 5.06, 7.757], [9.414, 5.996, 10.205], [5.71, 1.862, 13.744], [5.422, 9.258, 8.343], [1.712, 4.614, 7.482], [3.032, 2.526, 6.75], [6.487, 8.022, 6.294], [5.645, 2.652, 6.232], [4.138, 6.557, 9.804], [9.346, 2.083, 6.206], [3.34, 6.514, 8.323], [2.411, 8.58, 6.297], [6.914, 4.845, 7.491], [8.265, 8.925, 14.037], [8.411, 7.38, 8.029], [0.93, 9.94, 9.737], [8.746, 10.284, 11.944], [0.884, 1.092, 9.823], [0.404, 7.352, 8.426], [8.251, 6.157, 5.707], [1.647, 2.975, 7.504], [6.047, 0.08, 6.14], [4.812, 9.141, 11.581], [5.942, 1.275, 8.477], [7.108, 3.412, 11.54], [10.173, 9.781, 5.882], [5.955, 10.428, 9.335], [8.738, 3.546, 5.722], [4.995, 10.47, 10.622], [0.667, 8.96, 8.446], [6.794, 0.666, 13.54], [1.532, 0.832, 14.025], [0.493, 3.428, 14.511], [4.98, 6.552, 16.787], [2.055, 4.517, 23.172], [9.052, 4.511, 23.178], [0.303, 0.376, 22.88], [0.308, 7.101, 24.273], [7.149, 3.001, 20.59], [0.93, 4.136, 18.987], [7.306, 5.626, 22.893], [4.075, 8.348, 17.269], [7.306, 0.377, 22.887], [5.557, 5.957, 24.704], [0.287, 3.098, 22.689], [3.804, 1.848, 24.273], [0.588, 9.325, 16.095], [2.053, 0.708, 24.69], [2.954, 3.147, 16.245], [5.552, 3.145, 24.658], [7.549, 1.011, 19.819], [2.063, 8.401, 24.636], [3.822, 8.35, 22.685], [0.299, 1.849, 24.272], [3.779, 1.626, 18.604], [3.813, 7.103, 24.273], [10.141, 6.805, 15.436], [9.058, 8.398, 24.65], [9.03, 3.854, 21.021], [2.059, 5.961, 24.696], [2.046, 3.147, 24.639], [5.558, 9.762, 23.169], [2.223, 5.825, 18.933], [9.054, 0.703, 24.698], [3.807, 0.377, 22.878], [5.563, 8.399, 24.648], [5.471, 0.329, 19.176], [0.436, 8.346, 20.594], [5.558, 4.512, 23.181], [1.987, 7.042, 20.577], [3.738, 8.399, 20.599], [2.18, 7.605, 17.753], [4.318, 1.706, 16.341], [5.549, 0.702, 24.696], [4.354, 5.335, 13.626], [2.091, 4.298, 21.125], [7.302, 1.849, 24.28], [5.342, 9.598, 20.91], [9.054, 9.762, 23.171], [1.14, 1.568, 17.468], [9.061, 5.955, 24.702], [3.812, 3.098, 22.692], [8.386, 1.882, 15.822], [3.81, 5.625, 22.888], [5.51, 5.356, 15.235], [5.894, 9.179, 17.924], [5.612, 4.413, 20.896], [2.087, 1.833, 20.544], [9.045, 3.146, 24.656], [7.3, 3.096, 22.695], [2.056, 9.767, 23.165], [9.287, 9.65, 20.991], [0.304, 5.623, 22.887], [3.755, 3.116, 20.433], [2.035, 9.587, 21.055], [5.731, 5.571, 18.69], [6.473, 7.002, 14.416], [7.261, 3.908, 18.812], [4.242, 7.013, 19.234], [1.979, 0.579, 19.018], [1.542, 5.371, 16.922], [0.302, 8.348, 22.687], [7.31, 7.103, 24.28], [0.365, 3.078, 20.576], [7.312, 8.347, 22.69], [0.769, 7.024, 13.09], [0.697, 9.471, 18.921], [9.776, 1.308, 9.781], [3.572, 9.66, 18.978], [1.9, 6.093, 12.85], [5.382, 1.885, 20.59], [10.452, 4.046, 11.743], [3.392, 8.119, 15.246], [4.318, 1.21, 14.272], [8.636, 9.528, 18.504], [1.019, 3.496, 16.835], [2.459, 9.6, 14.439], [1.006, 2.612, 12.904], [7.35, 8.355, 18.051], [8.356, 6.958, 14.793], [6.049, 1.475, 17.43], [7.021, 6.951, 18.765], [8.294, 7.862, 16.727], [3.737, 4.502, 18.954], [3.752, 9.405, 12.732], [5.874, 2.844, 15.072], [5.705, 4.236, 17.026], [10.298, 7.056, 18.998], [7.569, 4.992, 15.427], [6.342, 8.942, 12.17], [9.594, 3.793, 17.085], [10.462, 8.13, 17.358], [7.466, 3.088, 16.785]]}, "structure_after_r2SCAN": {"cell_angstrom": [10.5, 10.5, 30.0], "elements": "O O O O O O Si Si Si O O O Si O Si Si Si Si O O O O O Si O O O Si O O Si O O O Si O O O Si O O Si O O O O O Si Si O Si O O O O O Si O O Si O Si O Si Si Si O O Si O O O O Hf Hf O Hf Hf O O Hf O O O Hf O O O O O O O Hf O Hf O O O O O Hf Hf O O O Hf Hf Hf O Hf O Hf O O O Hf O Hf O O O O O Hf O O O O O Hf O O Hf O Hf O O O Hf O O Hf Hf O Be O O O O O O O O O U U U Be U O O O O O O O O O O O U U", "tags": "1100110000001101000110000111010110110110110000010000101110000101010101111222211212222121212221212122212221121111211212122121111222121111111122121111111111111111111111111111", "positions_angstrom": [[3.524, 10.394, 16.244], [3.532, 5.506, 10.888], [2.245, 6.961, 6.082], [9.739, 0.756, 5.296], [1.414, 1.403, 11.329], [7.536, 10.375, 9.73], [4.377, 3.445, 6.864], [8.325, 4.834, 6.644], [2.793, 5.748, 7.011], [3.972, 4.904, 6.231], [1.731, 2.239, 8.934], [9.006, 8.667, 5.623], [7.48, 9.841, 12.895], [9.742, 6.523, 12.755], [6.05, 4.673, 8.872], [8.537, 0.761, 10.642], [5.438, 9.182, 6.7], [8.047, 7.608, 6.42], [8.058, 1.578, 7.066], [1.14, 8.601, 13.443], [4.264, 7.968, 10.564], [2.16, 9.079, 7.833], [0.265, 2.458, 6.872], [9.608, 6.411, 8.655], [4.755, 3.789, 8.424], [6.803, 3.838, 9.992], [2.635, 3.65, 12.52], [8.944, 0.188, 19.486], [3.973, 8.956, 6.024], [7.958, 4.694, 12.122], [6.451, 1.424, 6.944], [8.073, 2.131, 11.36], [5.855, 2.934, 12.366], [10.213, 9.863, 7.503], [9.414, 5.347, 11.679], [10.143, 1.36, 19.53], [1.187, 9.284, 5.425], [5.644, 6.114, 9.432], [3.1, 5.24, 12.458], [9.506, 5.06, 7.757], [9.386, 6.031, 10.199], [5.665, 1.894, 13.626], [5.422, 9.258, 8.343], [1.712, 4.614, 7.482], [3.032, 2.526, 6.75], [6.487, 8.022, 6.294], [5.645, 2.652, 6.232], [4.12, 6.551, 9.796], [9.346, 2.083, 6.206], [3.34, 6.514, 8.323], [2.411, 8.58, 6.297], [6.914, 4.845, 7.491], [8.222, 8.97, 14.027], [8.411, 7.38, 8.029], [0.929, 9.935, 9.739], [8.74, 10.286, 11.926], [0.898, 1.088, 9.816], [0.404, 7.352, 8.426], [8.251, 6.157, 5.707], [1.647, 2.975, 7.504], [6.047, 0.08, 6.14], [4.82, 9.142, 11.54], [5.942, 1.275, 8.477], [7.136, 3.421, 11.494], [10.173, 9.781, 5.882], [5.963, 10.428, 9.321], [8.738, 3.546, 5.722], [5.0, 10.478, 10.604], [0.667, 8.96, 8.446], [6.74, 0.685, 13.454], [1.475, 1.005, 14.011], [0.41, 3.561, 14.405], [4.97, 6.599, 16.651], [2.06, 4.661, 22.982], [9.058, 4.655, 22.988], [0.309, 0.52, 22.691], [0.314, 7.244, 24.084], [7.165, 3.076, 20.424], [0.91, 4.175, 18.792], [7.312, 5.77, 22.704], [4.093, 8.391, 17.134], [7.312, 0.521, 22.697], [5.563, 6.101, 24.515], [0.293, 3.241, 22.5], [3.81, 1.992, 24.083], [0.673, 9.418, 15.978], [2.059, 0.852, 24.5], [2.98, 3.282, 16.05], [5.557, 3.289, 24.468], [7.575, 1.102, 19.614], [2.069, 8.544, 24.447], [3.828, 8.494, 22.495], [0.305, 1.993, 24.082], [3.79, 1.684, 18.411], [3.819, 7.246, 24.083], [10.187, 6.916, 15.318], [9.064, 8.542, 24.46], [9.038, 3.945, 20.82], [2.065, 6.105, 24.506], [2.052, 3.291, 24.45], [5.564, 9.906, 22.979], [2.193, 5.871, 18.868], [9.06, 0.846, 24.508], [3.813, 0.521, 22.689], [5.569, 8.543, 24.458], [5.488, 0.403, 19.001], [0.435, 8.445, 20.427], [5.563, 4.656, 22.991], [2.005, 7.178, 20.447], [3.74, 8.499, 20.43], [2.187, 7.651, 17.624], [4.314, 1.819, 16.229], [5.555, 0.846, 24.506], [4.303, 5.337, 13.546], [2.079, 4.457, 20.897], [7.308, 1.992, 24.09], [5.345, 9.708, 20.726], [9.06, 9.906, 22.981], [1.209, 1.666, 17.321], [9.067, 6.099, 24.512], [3.818, 3.242, 22.502], [8.332, 1.913, 15.623], [3.816, 5.768, 22.698], [5.476, 5.37, 15.132], [5.912, 9.226, 17.767], [5.632, 4.519, 20.686], [2.108, 1.948, 20.38], [9.051, 3.29, 24.466], [7.306, 3.239, 22.505], [2.062, 9.91, 22.975], [9.29, 9.752, 20.807], [0.31, 5.767, 22.698], [3.765, 3.208, 20.274], [2.025, 9.724, 20.849], [5.731, 5.619, 18.566], [6.459, 6.994, 14.283], [7.29, 3.959, 18.636], [4.245, 7.08, 19.103], [1.986, 0.646, 18.889], [1.548, 5.434, 16.797], [0.308, 8.492, 22.498], [7.316, 7.246, 24.09], [0.355, 3.148, 20.402], [7.318, 8.491, 22.5], [0.754, 7.094, 13.097], [0.7, 9.538, 18.729], [9.793, 1.314, 9.774], [3.575, 9.728, 18.795], [1.861, 6.154, 12.812], [5.394, 1.984, 20.396], [10.434, 4.077, 11.677], [3.37, 8.156, 15.134], [4.266, 1.262, 14.154], [8.656, 9.582, 18.317], [1.04, 3.572, 16.665], [2.499, 9.694, 14.362], [0.915, 2.621, 12.85], [7.352, 8.399, 17.917], [8.336, 6.988, 14.705], [6.063, 1.507, 17.246], [7.017, 6.995, 18.622], [8.3, 7.869, 16.586], [3.717, 4.571, 18.793], [3.752, 9.437, 12.686], [5.848, 2.909, 14.928], [5.671, 4.259, 16.904], [10.358, 7.095, 18.848], [7.572, 5.042, 15.34], [6.343, 8.931, 12.132], [9.563, 3.771, 16.953], [10.541, 8.161, 17.193], [7.512, 3.134, 16.658]]}, "run_times": ["melt and quench of 2 cells with the learned potential PET-MAD, 64 runs (172 atoms): 2,895 to 4,950 s each on 4 vCPUs (AMD EPYC, Intel Xeon).", "r²SCAN relaxation, 128 runs (172 atoms): 465 to 4,455 s each on 16 vCPUs (AMD EPYC, Intel Xeon).", "HSE06 single point, 4 runs (172 atoms): 569 to 924 s each on 16 vCPUs (AMD EPYC)."]}